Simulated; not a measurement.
{"formula": "PbGe(PO4)2", "space_group": "C2/m", "property": "refractive index and optical absorption", "method": {"name": "r²SCAN by independent particles, moved to HSE06's gap, without excitons, local fields, phonons or spin–orbit coupling", "program": "dft", "known_error": "In our tests on 54 crystals with direct gaps over 1.2 eV, it missed the refractive index measured below the gap by 3% on average, while Abbe numbers were about a quarter too high, and absorption near the edge was often only half the measured."}, "notes": ["If p, d or f levels of Pb form a band edge, spin–orbit coupling mixes them, which can brighten a weak or forbidden transition, though not one that parity forbids, and can shrink the spread between polarisations.", "The onsets share the error of HSE06's gap. In our tests on 56 compounds of Tl, Pb or Bi, HSE06 without spin–orbit coupling missed the measured gap by 0.5 eV on average, and was usually too wide.", "Coordinates of k are in the reciprocal axes of the conventional cell.", "The remaining notes are on the crystal's structure and ground state.", "The gap in r²SCAN is typically 20 to 30% too narrow, by our tests.", "With spin–orbit coupling a gap in r²SCAN is usually too narrow, so it needn't be nearer the real one than the gap without."], "caution": "Some of these results are doubtful; see the notes after them.", "values": {"refractive_index_at_long_wavelengths": 1.78, "electronic_permittivity": 3.15, "refractive_index_at_589_nm": 1.8, "refractive_index_at_589_nm_by_polarisation": {"at 16° from a": 1.78, "along b": 1.78, "at 11° from c": 1.83}, "birefringence_at_long_wavelengths": 0.047, "birefringence_at_589_nm": 0.048, "abbe_number": 52, "onset_of_direct_absorption_at_1_per_μm_eV": 6.59, "onset_above_band_gap_eV": 0.46, "onset_of_direct_absorption_at_10_per_μm_eV": 6.71, "direct_absorption_at_589_nm_per_μm": 0, "efficiency_of_an_ideal_solar_cell_0.5_μm_thick_by_direct_absorption_percent": 0.0}, "structure": {"cell": {"a": 7.89, "b": 5.099, "c": 7.424, "beta": 94.01}, "sites": [["Pb", "2a", 0, 0, 0], ["Ge", "2c", 0, 0, 0.5], ["P", "4i", 0.3666, 0, 0.7049], ["O", "4i", 0.2303, 0, 0.5491], ["O", "4i", 0.3092, 0, 0.8946], ["O", "8j", 0.0198, 0.2529, 0.3163]], "relaxed_in": "r²SCAN", "starting_structure": "a calculated one, made by putting other elements into a structure from the Materials Project or the Crystallography Open Database and relaxing it with the learned potential PET-OMat"}, "ground_state": {"method": "r²SCAN", "program": "dft", "energy_above_hull_meV_per_atom": 5, "magnetic_order": "none"}, "notes_on_the_results": {"notes": ["Every transition is moved up by 1.16 eV, which makes the least direct gap 6.21 eV, as in HSE06. The band gap in HSE06 is 6.12 eV, and without phonons nothing is absorbed between the two.", "The transition across r²SCAN's least direct gap, at the zone-boundary point k = (0, 0, 0.5), is forbidden or nearly so: its Kane energy 2|p|²/m is under 0.01 eV. The first transition at that point whose mean Kane energy is 1 eV or more lies 0.52 eV higher.", "Direct absorption that is under 1 per μm, but can still matter in a thick piece, begins at the least direct gap of 6.21 eV.", "Some polarisation reaches 1 per μm at 6.45 eV, and at 6.71 eV all of them do, a spread of 0.25 eV. The first polarisation lies along b and the last at 18° from c, 90° apart.", "Up to 13 eV, the mean ε₂, smoothed by 0.1 eV, has a peak of 4.6 at 8.7 eV.", "Spin–orbit coupling, which is left out, narrows the least direct gap by 0.62 eV, and may move the onsets by as much.", "The remaining notes are on the crystal's structure and ground state.", "The crystal lies 5 meV per atom above another structure of this formula, one built by analogy with a form of CaGeP₂O₈, in space group C2/c."]}, "run_times": {"this_property": ["HSE06 single point with band energies (12 atoms, 32 k-points, bands at 3 k-points): 12 s on 16 vCPUs (Intel Xeon).", "r²SCAN single point with independent-particle optics (12 atoms, 108 k-points, 77 bands, k·p interpolation between the k-points): 86 s on 4 vCPUs (Intel Xeon).", "r²SCAN single point with independent-particle optics (12 atoms, 108 k-points, 1 k-point for the optics, 23 empty bands): 28 s on 4 vCPUs (Intel Xeon).", "Together these used 11 vCPU-minutes."]}}